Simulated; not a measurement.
{"formula": "Mg2AgAl2", "space_group": "C2/m", "property": "Bader charges", "method": {"name": "r²SCAN, with Bader's analysis of the density", "program": "our DFT code", "known_error": "In our tests on over 100 crystals, our DFT code's and VASP's mean charges of an element differed by 0.01 e in the median, and by about 0.3 e at most, in perchlorates, where our DFT code's match a calculation with all the electrons."}, "notes": ["A Bader charge is not an oxidation state: in a salt it's usually smaller, and in an alloy it also counts how the atoms share the space.", "Our own script averages the atoms' charges, and gives any maximum of the density on a bond between two like atoms of a non-metal or metalloid to those atoms.", "Electrons between the atoms, as in an electride, count as an atom's unless the density has a maximum there."], "values": {"mean_charges_e": {"Mg": 1.48, "Ag": -1.94, "Al": -0.52}, "mean_basin_volumes_Å3": {"Mg": 7.1, "Ag": 32.3, "Al": 23.0}}, "structure": {"cell": {"a": 12.871, "b": 4.728, "c": 3.089, "beta": 100.42}, "sites": [["Mg", "4i", 0.3896, 0, 0.1399], ["Ag", "2a", 0, 0, 0], ["Al", "4i", 0.1926, 0, 0.4563]], "relaxed_in": "r²SCAN", "starting_structure": "a calculated one from the Alexandria database"}, "ground_state": {"method": "r²SCAN", "program": "our DFT code", "energy_above_hull_meV_per_atom": 86, "magnetic_order": "none"}, "notes_on_the_results": {"notes": ["The remaining notes are on the crystal's structure and ground state.", "The crystal's relaxation began in space group P-1 with 10 atoms in the primitive cell, and ended within 0.03 Å of the higher symmetry of space group C2/m."]}, "run_times": {"this_property": ["Our DFT code, r²SCAN single point with Bader charges (5 atoms, 1,024 k-points): 20 s on 4 vCPUs (Intel Xeon)."]}}